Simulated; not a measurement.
{"formula": "CoNi2Bi2S2", "space_group": "C2/m", "property": "band gap", "method": {"name": "HSE06, without phonons or spin–orbit coupling", "program": "dft", "known_error": "In our tests HSE06 left no gap in two magnets that are measured to have one of about 1 eV or more."}, "notes": ["The calculation keeps the crystal's symmetry, so it could miss a gap that needs orbitals or charges to order, or atoms to pair.", "The remaining notes are on the crystal's structure and ground state.", "r²SCAN can give a metal moments that are too large, or that the real one lacks, and can choose the wrong order."], "structure": {"cell": {"a": 10.973, "b": 8.096, "c": 7.968, "beta": 133.66}, "sites": [["Co", "4e", 0.25, 0.25, 0], ["Ni", "4g", 0, 0.2669, 0], ["Ni", "4i", 0.2668, 0, 0.2764], ["Bi", "4i", 0.0117, 0, 0.7771], ["Bi", "4i", 0.4994, 0, 0.7508], ["S", "8j", 0.229, 0.2318, 0.7092]], "relaxed_in": "r²SCAN", "starting_structure": "a calculated one, made by putting other elements into a structure from the Materials Project or the Crystallography Open Database and relaxing it with the learned potential PET-OMat"}, "values": {"band_gap_eV": 0.0}, "ground_state": {"method": "r²SCAN", "program": "dft", "energy_above_hull_meV_per_atom": 49, "band_gap_eV": 0.0, "band_gap_with_spin_orbit_eV": 0.0, "magnetic_order": "antiferromagnetic"}, "notes_on_the_results": {"notes": ["The remaining notes are on the crystal's structure and ground state.", "Spin–orbit coupling takes the ground state's density of states at the Fermi level from 0.29 to 0.40 per eV per atom."]}, "run_times": {"this_property": ["HSE06 single point with band energies, 2 runs (28 atoms, 36 k-points, bands at 12 k-points, spin-polarised): 3.5 to 3.7 min each on 32 vCPUs (AMD EPYC).", "PBEsol+U single point, 2 runs (28 atoms, 6 k-points, spin-polarised): 10 to 22 s each on 4 vCPUs.", "PBEsol+U search for the lowest filling of the orbitals (28 atoms, 6 k-points, spin-polarised, light settings): 6.0 min on 4 vCPUs (AMD EPYC).", "Together these used 4.3 vCPU-hours."]}}